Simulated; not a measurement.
{"series": "surface segregation, as the strain changes (dopant: Al; crystal: Si; face: (001)-2×1; cover: none)", "what_changes": "the strain", "about": "These values are gathered from the members' own records, and the series may have further members that aren't given here. A pair of members is compared in the methods that have both. The methods disagree on it if two put it in opposite orders, each by more than any stated margin, and it's otherwise too close to tell if one is within that margin. Signs are counted likewise. A percentage is null where the mean size is within the margin. Agreement between methods doesn't show that they're right.", "quantities": [{"quantity": "the segregation energy from a deep layer to the lowest site in the outermost layer of the atoms that it replaces, with any cover left in place, in eV", "methods_and_checks": ["Plane-wave PAW DFT on slabs in the DFT code, with no zero-point terms. The structures were relaxed with r²SCAN+rVV10, and any other method is a single point on those. This sort of step missed our check against measurements. Against 6 measured segregation enthalpies on Si(001) and Ge(001), r²SCAN+rVV10 was off by 0.29 eV on average (53% of their mean size), and too low in 4. On the same structures the error was 0.30 eV (53%) in HSE06-D3(BJ), 0.26 eV (47%) in rev-vdW-DF2, 0.28 eV (51%) in RPBE. Of 9 differences over 0.3 eV between those cases, r²SCAN+rVV10 had the right sign in 8, and was off by 0.39 eV (72%) on average. The references are all one laboratory's, from growth that may not have reached equilibrium, and no compound was checked. RPBE has no dispersion term, so can put a state that dispersion binds, as it does a large adsorbed molecule, far too high. The methods' agreement is therefore also counted without it. "], "members": [{"member": "strained by −3.0% in its plane", "note": "Its own record lists a doubt. The program warned of one of its states in HSE06-D3(BJ).", "r²SCAN+rVV10": -1.15, "HSE06-D3(BJ)": -1.33, "rev-vdW-DF2": -0.89, "RPBE": -0.82}, {"member": "strained by −1.5% in its plane", "note": "Its own record lists a doubt. The program warned of one of its states in HSE06-D3(BJ).", "r²SCAN+rVV10": -1.27, "HSE06-D3(BJ)": -1.43, "rev-vdW-DF2": -1.0, "RPBE": -0.96}, {"member": "none", "note": "Its own record lists a doubt. The program warned of one of its states in HSE06-D3(BJ).", "r²SCAN+rVV10": -1.32, "HSE06-D3(BJ)": -1.46, "rev-vdW-DF2": -1.07, "RPBE": -1.07}, {"member": "strained by +1.5% in its plane", "note": "Its own record lists a doubt. In one of its states a bare dimer is flat, and the methods disagree on what that costs. The program warned of one of its states in HSE06-D3(BJ).", "r²SCAN+rVV10": -1.33, "HSE06-D3(BJ)": -1.44, "rev-vdW-DF2": -1.08, "RPBE": -1.11}, {"member": "strained by +3.0% in its plane", "note": "Its own record lists a doubt. In one of its states a bare dimer is flat, and the methods disagree on what that costs. Its deep reference's carrier is trapped far from the dopant, so the value depends on that depth.", "r²SCAN+rVV10": -1.28, "HSE06-D3(BJ)": -1.39, "rev-vdW-DF2": -1.16, "RPBE": -1.23}], "agreement": {"margin": 0.03, "all methods but RPBE": {"on_each_member's_sign": {"agree": 5, "disagree": 0}, "on_each_pair's_order": {"agree": 4, "disagree": 3, "too_close_to_tell": 3}}, "all methods": {"on_each_member's_sign": {"agree": 5, "disagree": 0}, "on_each_pair's_order": {"agree": 4, "disagree": 3, "too_close_to_tell": 3}}, "HSE06-D3(BJ) against r²SCAN+rVV10": {"on_each_member's_sign": {"agree": 5, "disagree": 0}, "on_each_pair's_order": {"agree": 6, "disagree": 0, "too_close_to_tell": 4}, "mean_difference": -0.14, "mean_absolute_difference_as_percent_of_the_mean_size": 11.0, "mean_absolute_difference_in_changes_between_members_as_percent_of_their_mean_size": 46.3}, "rev-vdW-DF2 against r²SCAN+rVV10": {"on_each_member's_sign": {"agree": 5, "disagree": 0}, "on_each_pair's_order": {"agree": 6, "disagree": 2, "too_close_to_tell": 2}, "mean_difference": 0.23, "mean_absolute_difference_as_percent_of_the_mean_size": 18.1, "mean_absolute_difference_in_changes_between_members_as_percent_of_their_mean_size": 75.6}, "RPBE against r²SCAN+rVV10": {"on_each_member's_sign": {"agree": 5, "disagree": 0}, "on_each_pair's_order": {"agree": 6, "disagree": 2, "too_close_to_tell": 2}, "mean_difference": 0.232, "mean_absolute_difference_as_percent_of_the_mean_size": 18.3, "mean_absolute_difference_in_changes_between_members_as_percent_of_their_mean_size": 158.5}}}, {"quantity": "the segregation energy from a deep layer to the lowest site in the second outermost layer of the atoms that it replaces, with any cover left in place, in eV", "methods_and_checks": ["Plane-wave PAW DFT on slabs in the DFT code, with no zero-point terms. The structures were relaxed with r²SCAN+rVV10, and any other method is a single point on those. This sort of step missed our check against measurements. Against 6 measured segregation enthalpies on Si(001) and Ge(001), r²SCAN+rVV10 was off by 0.29 eV on average (53% of their mean size), and too low in 4. On the same structures the error was 0.30 eV (53%) in HSE06-D3(BJ), 0.26 eV (47%) in rev-vdW-DF2, 0.28 eV (51%) in RPBE. Of 9 differences over 0.3 eV between those cases, r²SCAN+rVV10 had the right sign in 8, and was off by 0.39 eV (72%) on average. The references are all one laboratory's, from growth that may not have reached equilibrium, and no compound was checked. RPBE has no dispersion term, so can put a state that dispersion binds, as it does a large adsorbed molecule, far too high. The methods' agreement is therefore also counted without it. "], "members": [{"member": "strained by −3.0% in its plane", "note": "Its own record lists a doubt. The program warned of one of its states in HSE06-D3(BJ).", "r²SCAN+rVV10": -0.64, "HSE06-D3(BJ)": -0.76, "rev-vdW-DF2": -0.45, "RPBE": -0.41}, {"member": "strained by −1.5% in its plane", "note": "Its own record lists a doubt. The program warned of one of its states in HSE06-D3(BJ).", "r²SCAN+rVV10": -0.74, "HSE06-D3(BJ)": -0.86, "rev-vdW-DF2": -0.54, "RPBE": -0.52}, {"member": "none", "note": "Its own record lists a doubt. The program warned of one of its states in HSE06-D3(BJ).", "r²SCAN+rVV10": -0.78, "HSE06-D3(BJ)": -0.89, "rev-vdW-DF2": -0.59, "RPBE": -0.61}, {"member": "strained by +1.5% in its plane", "note": "Its own record lists a doubt. In one of its states a bare dimer is flat, and the methods disagree on what that costs. The program warned of one of its states in HSE06-D3(BJ).", "r²SCAN+rVV10": -0.77, "HSE06-D3(BJ)": -0.89, "rev-vdW-DF2": -0.59, "RPBE": -0.62}, {"member": "strained by +3.0% in its plane", "note": "Its own record lists a doubt. In one of its states a bare dimer is flat, and the methods disagree on what that costs. Its deep reference's carrier is trapped far from the dopant, so the value depends on that depth. The program warned of one of its states in rev-vdW-DF2.", "r²SCAN+rVV10": -0.75, "HSE06-D3(BJ)": -0.85, "rev-vdW-DF2": -0.56, "RPBE": -0.61}], "agreement": {"margin": 0.03, "all methods but RPBE": {"on_each_member's_sign": {"agree": 5, "disagree": 0}, "on_each_pair's_order": {"agree": 4, "disagree": 0, "too_close_to_tell": 6}}, "all methods": {"on_each_member's_sign": {"agree": 5, "disagree": 0}, "on_each_pair's_order": {"agree": 4, "disagree": 0, "too_close_to_tell": 6}}, "HSE06-D3(BJ) against r²SCAN+rVV10": {"on_each_member's_sign": {"agree": 5, "disagree": 0}, "on_each_pair's_order": {"agree": 4, "disagree": 0, "too_close_to_tell": 6}, "mean_difference": -0.114, "mean_absolute_difference_as_percent_of_the_mean_size": 15.5, "mean_absolute_difference_in_changes_between_members_as_percent_of_their_mean_size": 16.1}, "rev-vdW-DF2 against r²SCAN+rVV10": {"on_each_member's_sign": {"agree": 5, "disagree": 0}, "on_each_pair's_order": {"agree": 5, "disagree": 0, "too_close_to_tell": 5}, "mean_difference": 0.19, "mean_absolute_difference_as_percent_of_the_mean_size": 25.8, "mean_absolute_difference_in_changes_between_members_as_percent_of_their_mean_size": 12.9}, "RPBE against r²SCAN+rVV10": {"on_each_member's_sign": {"agree": 5, "disagree": 0}, "on_each_pair's_order": {"agree": 5, "disagree": 0, "too_close_to_tell": 5}, "mean_difference": 0.182, "mean_absolute_difference_as_percent_of_the_mean_size": 24.7, "mean_absolute_difference_in_changes_between_members_as_percent_of_their_mean_size": 80.6}}}]}